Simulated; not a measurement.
{"formula": "Th2Ga", "space_group": "I4/mcm", "property": "surface energy and work function", "of": {"face": "(2 1 1)", "termination": "Ga, with Th at 0.27 Å beneath it as cut"}, "method": {"name": "r²SCAN on a slab", "program": "dft", "known_error": "In our r²SCAN tests, work functions were 0.2 eV too low on average and up to 0.7 (37 faces of 16 crystals), and five elements' mean surface energies within 21% of measurement; compounds' are untested."}, "notes": ["The surface stress is rough: in our test on one face of a metal, it went from 0.8 to 1.9 N/m with the mesh and the thickness.", "The cut breaks 22.8 Th–Th (3.38 to 4.02 Å), 14.0 Th–Ga (3.20 Å) and 1.8 Ga–Ga (2.92 Å) bonds per nm², for the two new faces together.", "The slab is bare and stoichiometric. A learned potential (PET-OMat) chose its cut and starting positions, from which r²SCAN relaxed it. A reconstruction may have been missed, and no other thickness was tried.", "The values leave out spin–orbit coupling."], "values": {"surface_energy_J_per_m2": 1.22, "work_function_eV": 3.45, "tensile_surface_stress_averaged_over_directions_N_per_m": 1.3, "outer_atoms_move_out_from_slab_middle_A": {"Ga": -0.14}}, "structure": {"cell": {"a": 7.546, "c": 5.848}, "sites": [["Th", "8h", 0.1585, 0.6585, 0], ["Ga", "4a", 0, 0, 0.25]], "relaxed_in": "r²SCAN", "starting_structure": "a measured one from the Crystallography Open Database", "slab": {"atoms": 30, "thickness_A": 14.6, "surface_cell": {"a": 6.08, "b": 9.55, "gamma": 78.7}}}, "ground_state": {"method": "r²SCAN", "program": "dft", "energy_above_hull_meV_per_atom": 0, "magnetic_order": "none"}, "run_times": {"this_property": ["The learned potential PET-OMat, first guess at the structure, which DFT may not use (6 atoms): 10 s on 4 vCPUs (AMD EPYC).", "The learned potential PET-OMat, screening and relaxations of candidate slabs, 3 runs (at most 112 atoms): from 39 s (1 face) to 1.9 min (13 faces) on 16 vCPUs (AMD EPYC), summing to 3.5 min.", "r²SCAN relaxation in a fixed cell, 3 runs (cell with vacuum): from 23 s (18 atoms, 36 k-points, 5 steps) to 1.7 min (30 atoms, 24 k-points, 6 steps) on 16 vCPUs, summing to 2.5 min.", "r²SCAN single point, 3 runs (cell with vacuum): from 54 s (18 atoms, 100 k-points) to 1.9 min (30 atoms, 54 k-points) on 16 vCPUs (Intel Xeon), summing to 3.8 min.", "r²SCAN single point, 3 runs (6 atoms): from 71 s (1,215 k-points) to 2.0 min (1,242 k-points) on 4 vCPUs (Intel Xeon), summing to 4.4 min.", "Together these used 2.9 vCPU-hours.", "These runs were for 3 cuts of its faces together."]}}